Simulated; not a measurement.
{"material": "Fm-3m BaF₂(110) on P4₂/mnm IrO₂(100)", "what": "A dielectric film's permittivity, and the inverse capacitance of its ideal interface, calculated in r²SCAN+rVV10", "check_against_measurements": "The interface capacitance from this method failed its check against measurements, so it is only an ideal, abrupt interface's and shouldn't be taken for a real device's. On six measured capacitors it did worse than guessing, being about 60 m²/F too low for two of amorphous Al₂O₃, for which sapphire stood in, and from 7 too low to 9 too high for the others. The permittivities were far better than guessing, but also missed the bars that were set beforehand: the static one through a few crystals with soft modes, and the electronic one narrowly.", "cell": {"method": "Both lattices are from r²SCAN+rVV10 in VASP, and the electrode is strained to fit the film. This is the pair's smallest fit, whose faces needn't be those that would grow. The learned potential PET-MAD, with D3's dispersion, relaxed 32 placings and chose the endings and how the two lie. r²SCAN+rVV10 in our DFT code then relaxed the stack to 0.01 eV/Å, within any symmetry that it nearly had, and with the electrode's last 3 Å held where that potential left it. The DFT runs have no spin. It wasn't searched for unstable modes, and nothing tests whether the two would react.", "film": {"bulk_lattice_lengths_A": [6.155, 6.155, 6.155], "atoms": 30, "thickness_between_outer_atoms_A": 21.3, "plane_at_the_interface_before_relaxing": "1 Ba and 2 F"}, "electrode": {"bulk_lattice_lengths_A": [4.47, 4.47, 3.159], "atoms": 36, "thickness_between_outer_atoms_A": 13.6, "plane_at_the_interface_before_relaxing": "2 O", "strain_in_the_plane": "−2.6% and −2.6%"}, "shortest_distance_across": "2.00 Å, from the electrode's Ir to the film's F"}, "definitions": "The permittivity is along the film's normal. For a film of thickness t, 1/C per area is t/(ε ε₀) plus this one interface's inverse capacitance, and a capacitor's other interface adds its own. t counts from where the film would begin if all its atoms had the density of its middle, and each Å by which that plane is moved into the film adds 11.29/ε m²/F. A negative value only means that the film acts thinner than t. The added oxide thickness is the same quantity in Å of SiO₂. The electrode's imperfect screening is included. A small part of that, the Fermi level's rise within its bands, was worked out from its levels outside the program. Here t counts from 1.28 Å above the electrode's highest atom. Our DFT code's own output counts t from the input's dielectric_boundary, midway between the two sides, and lacks that small part, so it prints another value.", "with_relaxed_ions": {"method": "r²SCAN+rVV10, on 6×4 k-points with 0.15 eV of Gaussian smearing. A charged sheet over the film draws in 3×10¹² electrons per cm², and the values come from a straight line through the potential's change in the film. The ions relax in its field, at 0 K, with the film free along its normal and in shear but clamped in its plane. Constant forces cancel those that the first relaxation left.", "program": "Our DFT code (PAW, 500 eV)", "known_error": "The permittivity was a median of 4% from measurements at room temperature, on 39 crystals, but four of the five measured above 30 came out 18 to 110% too high. The inverse capacitance failed its check, and in trials on about 40 stacks a thicker film, a tighter relaxation or an electrode's finer k-mesh moved it by up to 0.8 m²/F, but for one that then fell into another structure.", "warnings": ["Some of these results are doubtful; see the notes after them."], "errors_from_the_lines_bend_and_any_leak_alone": {"permittivity": 0.4, "inverse_capacitance_m2_per_F": 0.8}, "static_permittivity": 7.51, "inverse_interface_capacitance_m2_per_F": 0.2, "added_oxide_thickness_A": 0.1, "notes_on_the_results": {"warnings": ["The gate stack's results may be inaccurate because the permittivity varies by 5.0% near the middle of the film. Use a thicker film of one material.", "Relaxing the ions changes the inverse capacitance by 8 m²/F. So large a step can come from a soft shift of the whole film, which depends on this cell's own bonding."]}}, "with_frozen_ions": {"method": "r²SCAN+rVV10, on 6×4 k-points with 0.15 eV of Gaussian smearing. A charged sheet over the film draws in 3×10¹² electrons per cm², and the values come from a straight line through the potential's change in the film. The ions are frozen.", "program": "Our DFT code (PAW, 500 eV)", "known_error": "The permittivity was 5% too high on average, against 36 measured crystals. This inverse capacitance wasn't compared with measurements. A k-mesh twice as fine moved it by up to 0.3 m²/F on ten electrodes. VASP repeated it within 0.5 on five of the six stacks that had a value in both codes.", "errors_from_the_lines_bend_and_any_leak_alone": {"permittivity": 0.002, "inverse_capacitance_m2_per_F": 0.04}, "electronic_permittivity": 2.3, "inverse_interface_capacitance_m2_per_F": 8.2, "added_oxide_thickness_A": 2.8}, "bulk_crystal": {"method": "The dielectric response of the film's bulk crystal in r²SCAN+rVV10, along the film's normal, at 0 K and in a fixed cell", "program": "our DFT code", "known_error": "Against measurements, the electronic value was 5% too high on average (41 crystals). The static one was a median of 5% off (43), but up to 60% too high where a mode is soft, and over three times too high in rutile.", "pressure_at_this_lattice_GPa": 0.2, "static_permittivity": 7.33, "electronic_permittivity": 2.3}, "structure": {"about": "As relaxed above. The first 30 atoms are the film's.", "cell_in_the_plane_A": [[4.352, 0.0], [0.0, 6.155]], "symbols": "Ba F F Ba F F Ba F F Ba F F Ba F F Ba F F Ba F F Ba F F Ba F F Ba F F O Ir O O Ir O O Ir O O Ir O O Ir O O Ir O O Ir O O Ir O O Ir O O Ir O O Ir O O Ir O", "positions_A": "2.21 3.24 41.46; 0.03 4.68 41.53; 0.03 1.81 41.53; 4.39 0.17 39.47; 2.21 1.72 39.40; 2.21 4.77 39.40; 2.21 3.25 37.20; 4.39 4.79 37.24; 0.03 1.70 37.24; 0.03 0.17 35.06; 2.21 1.71 35.04; 2.21 4.78 35.04; 2.21 3.25 32.86; 0.03 4.79 32.87; 0.03 1.71 32.87; 0.03 0.17 30.68; 2.21 1.71 30.69; 2.21 4.79 30.69; 2.21 3.25 28.52; 0.03 4.80 28.49; 0.03 1.71 28.50; 0.03 6.33 26.29; 2.21 1.70 26.33; 2.21 4.78 26.34; 2.21 3.27 24.21; 0.03 4.71 24.26; 0.03 1.68 23.96; 0.03 6.17 21.79; 2.35 0.47 20.27; 2.21 4.95 22.40; 2.74 0.38 6.00; 3.28 1.92 7.03; 4.23 0.38 7.88; 2.10 1.92 8.55; 1.14 0.38 9.35; 0.24 1.92 10.22; 2.42 0.38 10.83; 3.31 1.92 11.69; 4.20 0.38 12.55; 2.03 1.92 13.15; 1.14 0.38 14.01; 0.24 1.92 14.87; 2.41 0.38 15.48; 3.31 1.91 16.34; 4.23 0.38 17.20; 2.05 1.92 17.81; 1.15 0.39 18.68; 0.34 1.96 19.59; 2.74 3.46 6.00; 3.28 5.00 7.03; 4.23 3.46 7.88; 2.10 5.00 8.55; 1.14 3.46 9.35; 0.24 5.00 10.22; 2.42 3.46 10.83; 3.31 5.00 11.69; 4.20 3.46 12.55; 2.03 5.00 13.15; 1.14 3.46 14.01; 0.24 5.00 14.87; 2.42 3.46 15.48; 3.31 5.00 16.35; 4.26 3.46 17.12; 2.04 5.00 17.81; 1.10 3.46 18.62; 0.32 4.97 19.55"}, "notes_on_the_results": {"warnings": ["At the interface, 1 F of the film's atoms lost at least half of their bonds within it."]}, "run_times": ["structure search with the learned potential PET-MAD and D3 (66 atoms): 119 s on 16 vCPUs (Intel Xeon).", "r²SCAN+rVV10 relaxation of the stack in our DFT code (66 atoms): 237 s on 16 vCPUs (AMD EPYC).", "r²SCAN+rVV10 gating of the stack with frozen ions in our DFT code (66 atoms): 324 s on 16 vCPUs (AMD EPYC).", "r²SCAN+rVV10 gating of the stack with relaxed ions in our DFT code (66 atoms): 1,571 s on 16 vCPUs (AMD EPYC).", "r²SCAN+rVV10 dielectric response of the bulk crystal in our DFT code (3 atoms): 16 s on 16 vCPUs (AMD EPYC)."]}